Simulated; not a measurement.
{"formula": "C8H10Cd2N4O10S", "space_group": "P-1", "property": "spin–orbit splittings at the band edges", "method": {"name": "r²SCAN with spin–orbit coupling", "program": "dft", "known_error": "In our tests on 11 semiconductors with no atom heavier than tellurium, r²SCAN's split-off energies were typically 5% under the measured ones (in Carrier and Wei, arXiv:cond-mat/0403409), while its gaps are usually too narrow, and its spin splittings have had only one test against measurement (Sakano et al., arXiv:1205.3005)."}, "notes": ["The bands, and so the gap, were made self-consistent with spin–orbit coupling, with no atom moved.", "The crystal has an inversion, which with time reversal keeps every level twofold, so no band's spins are split.", "Coordinates of k are in the reciprocal axes of the conventional cell.", "The remaining notes are on the crystal's structure and ground state.", "The gap in r²SCAN+rVV10 is typically 20 to 30% too narrow, by our tests."], "structure": {"cell": {"a": 6.296, "b": 7.497, "c": 17.023, "alpha": 86.6, "beta": 89.14, "gamma": 66.17}, "sites": [["Cd", "2i", 0.1579, -0.0282, 0.1913], ["Cd", "2i", 0.3118, 0.1079, 0.6773], ["C", "2i", 0.0857, 0.787, 0.4436], ["C", "2i", 0.1164, 0.2157, 0.0161], ["C", "2i", 0.1896, 0.2396, 0.4862], ["C", "2i", 0.1833, 0.6968, 0.5147], ["C", "2i", 0.1928, 0.8353, 0.3726], ["C", "2i", 0.3916, 0.9606, 0.8563], ["C", "2i", 0.435, 0.1388, 0.0813], ["C", "2i", 0.4461, 0.2512, 0.016], ["O", "2i", 0.0426, 0.458, 0.8347], ["O", "2i", 0.0636, 0.8906, 0.3109], ["O", "2i", 0.1026, 0.2536, 0.2552], ["O", "2i", 0.1059, 0.4362, 0.6936], ["O", "2i", 0.1989, 0.9509, 0.8617], ["O", "2i", 0.3041, 0.6621, 0.1468], ["O", "2i", 0.3103, 0.5787, 0.7726], ["O", "2i", 0.398, 0.8181, 0.3768], ["O", "2i", 0.4523, 0.0537, 0.8009], ["O", "2i", 0.5022, 0.7702, 0.6725], ["N", "2i", 0.0069, 0.6813, 0.5578], ["N", "2i", 0.1474, 0.1746, 0.5556], ["N", "2i", 0.2271, 0.1192, 0.0803], ["N", "2i", 0.2436, 0.2983, 0.9758], ["H", "2i", 0.0272, 0.605, 0.6115], ["H", "2i", 0.0505, 0.7728, 1.0039], ["H", "2i", 0.1904, 0.6041, 0.1569], ["H", "2i", 0.195, 0.3729, 0.9217], ["H", "2i", 0.3556, 0.2312, 0.4652], ["H", "2i", 0.3578, 0.6432, 0.5377], ["H", "2i", 0.3508, 0.2562, 0.3], ["H", "2i", 0.4481, 0.575, 0.1744], ["H", "2i", 0.4221, 0.7028, 0.0061], ["H", "2i", 0.4248, 0.7023, 0.7054], ["S", "2i", 0.0921, 0.5533, 0.7627]], "relaxed_in": "r²SCAN+rVV10", "starting_structure": "a measured one from the Crystallography Open Database"}, "values": {"r²SCAN_gap_without_the_coupling_eV": 4.32, "r²SCAN_gap_with_the_coupling_eV": 4.32, "valence_top_at": "near k = (0.42, 0.5, −0.33)", "conduction_bottom_at": "near k = (0, 0.17, −0.17)", "valence_spin_splitting_meV": 0, "valence_spin_splitting_coefficient_α_eV_Å": 0, "conduction_spin_splitting_meV": 0, "conduction_spin_splitting_coefficient_α_eV_Å": 0}, "ground_state": {"method": "r²SCAN+rVV10", "program": "dft", "energy_above_hull_meV_per_atom": 131, "magnetic_order": "none"}, "notes_on_the_results": {"notes": ["Without the coupling, neither edge is a threefold level that lies clear of the other bands, so no split-off energy is given."]}, "run_times": {"this_property": ["r²SCAN single point, 2 runs (70 atoms): 10 s (16 k-points) and 27 s (60 k-points) on 16 vCPUs (AMD EPYC).", "r²SCAN single point with band energies, 2 runs (70 atoms, 16 k-points): 27 s (bands at 38 k-points) and 59 s (bands at 68 k-points) on 16 vCPUs (AMD EPYC).", "r²SCAN+SOC single point with band energies (70 atoms, 16 k-points, with a search for the band edges over many further k-points): 45 s on 16 vCPUs (AMD EPYC).", "Together these used 45 vCPU-minutes."]}}